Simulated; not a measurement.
{"formula": "Sc3AuC", "space_group": "Imma", "property": "optical response and colour of a metal", "method": {"name": "r²SCAN", "program": "dft", "known_error": "In our tests on 21 metals, its reflectance near 633 nm missed the measured one by 4 percentage points in the median, but by 19 to 28 in copper, TiN and AuAl₂, and in an earlier test by 38 in VN."}, "notes": ["The spectrum is that of independent particles, without local fields or spin–orbit coupling. The free electrons' damping isn't calculated, but taken as 0.1 eV. The transitions between bands are smeared by 0.1 eV, and their lifetimes, which would smooth peaks and dips, are left out.", "A reflectance is a flat surface's at normal incidence, and the colour is that of its mirror reflection in daylight. They and ε are means over polarisations. The film is free-standing and has that mean ε, and the sunlight is AM1.5G. The sphere is far smaller than the wavelength, and a value for a range is a mean over photon energy.", "r²SCAN puts the filled d bands of Au too high, so any transitions from them begin too low, in a true metal by some tenths of an eV.", "The lowest plasmon is taken as the first energy at which ε₁ rises through zero with an ε₂ under 2, or under 5 if that zero is sharp. The strongest peak of energy loss can lie far higher."], "structure": {"cell": {"a": 6.39, "b": 8.822, "c": 6.344}, "sites": [["Sc", "4e", 0, 0.25, 0.0771], ["Sc", "8g", 0.25, 0.5409, 0.25], ["Au", "4e", 0, 0.25, 0.5105], ["C", "4a", 0, 0, 0]], "relaxed_in": "r²SCAN", "starting_structure": "a calculated one from the Open Quantum Materials Database"}, "values": {"unscreened_plasma_energy_of_free_electrons_eV": 2.35, "least_unscreened_plasma_energy_over_polarisations_eV": 1.95, "polarisation_of_plasmon_and_onset": "along a", "lowest_plasmon_eV": 7.53, "interband_onset_eV": null, "reflectance_percent": {"450 nm": 43, "550 nm": 45, "633 nm": 41, "650 nm": 41}, "permittivity_at_633_nm": {"ε1": 7.9, "ε2": 13}, "interband_ε2": {"0.5 eV": 36, "0.75 eV": 23, "1 eV": 20, "1.25 eV": 11, "1.5 eV": 12, "2 eV": 13, "3 eV": 11, "5 eV": 10}, "colour_CIELAB": {"L*": 72, "a*": -4, "b*": 1, "C*": 4}, "sunlight_absorbed_by_an_opaque_piece_percent": 55, "daylight_through_a_10_nm_film_percent": 29, "width_of_hyperbolic_range_eV": 0.0, "absorption_of_a_small_sphere_in_water_um2_per_um3": {"400 to 700 nm": 15, "700 to 1350 nm": 7.7}, "mean_interband_ε2_from_800_to_2500_nm": 19}, "ground_state": {"method": "r²SCAN", "program": "dft", "energy_above_hull_meV_per_atom": 0, "magnetic_order": "none"}, "notes_on_the_results": {"notes": ["The free electrons' plasma energy is 2.35 eV (2.7 along a, 2.3 along b and 2.0 along c). The plasmon is given for light polarised along a, where the crystal conducts best. That polarisation's ε₁ first rises through zero at 1.18 eV, but with an ε₂ of 9.6 that is too damped to count as a plasmon. The lowest zero that is sharp, or has little loss, is the plasmon at 7.53 eV. By axis, the lowest plasmons are: 7.53 eV (a zero at 1.18 eV is too damped) along a, none under 8 eV (a zero at 1.28 eV is too damped) along b and none under 8 eV (a zero at 0.43 eV is too damped) along c.", "Up to 8 eV, the mean ε₂ of the transitions between bands has local peaks of 16 at 2.3 eV and 10 at 5.0 eV. For light polarised along a, the ε₂ of the transitions between bands is already over 1 at 0.3 eV, the lowest energy that is looked at, so no onset is given. A clear window, in which it stays under 1 just above the plasmon, is looked for only where the plasmon lies under 5 eV.", "At 633 nm, depending on the polarisation, it reflects 40% along a, 39% along b and 43% along c, a contrast of 4 points.", "Between 0.5 and 5 eV, a small sphere of it in water absorbs with its most prominent peak at 4.00 eV, where its cross-section for each volume is 48 μm² per μm³ and ε is −0.16 + 6.0i for the polarisation that absorbs most. The sphere's plasmon needs ε₁ near −3.5 and a small ε₂.", "From 0.43 eV to 1.07 eV, ε₁ is negative for one polarisation and positive for another, and that is the widest of several such stretches. But to count as hyperbolic it has to be larger in size than ε₂ in both, and no such range is 0.05 eV wide. Within that stretch it comes nearest at 0.79 eV, where ε is −7.0 + 17i along a, −1.7 + 34i along b and 8.4 + 22i along c.", "The remaining notes are on the crystal's structure and ground state.", "The crystal's relaxation began in space group Pnma with 20 atoms in the primitive cell, and ended within 0.03 Å of the higher symmetry of space group Imma."]}, "run_times": {"this_property": ["r²SCAN single point with independent-particle optics (10 atoms, 7×7×7 k-mesh, 140 bands, k·p interpolation between the k-points): 1.7 min on 4 vCPUs (Intel Xeon)."]}}